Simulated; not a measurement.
{"film": "amorphous In–Ga–Zn oxide (In:Ga:Zn = 1:2:1)", "defect": "an oxygen vacancy", "method": "Plane-wave PAW DFT in VASP 6.6.1, with the potentials In_d, Ga_d_GW, Zn, O and H, at 450 eV, in a periodic amorphous cell of about 72 metal atoms, made self-consistent at the one k-point (¼, ¼, ¼). Each run begins with a rough one in PBEsol, which in a charged cell gives a BRMIX warning, as it starts from neutral atoms. Every run is a single point at a structure that r²SCAN relaxed in our DFT code, in a cell that a learned potential had quenched. A defect's structure is a minimum from a search about one site. It needn't be the lowest there, nor its charge the stable one. The cell has one defect for about 100 O, and a uniform background cancels any charge. Its O are matched to the perfect film's by the least movement, which also names any vacant site, and a distance from the defect is from the nearest of that site and its H. The O K edge is the absorption of X-rays by one O's 1s electron, in the dipole approximation, as the mean of three polarisations. The cell is made self-consistent, without spin, with a whole 1s electron or half of one taken from that O and from the cell, in the meta-GGA r²SCAN or LAK. With that density held, the empty levels are found at four special k-points. A line's energy is its level, plus the cost in total energy of the whole hole in the same functional, plus one constant for each method, which puts crystalline ZnO's highest peak at 537.6 eV, the median of seven published spectra, which span 1.1 eV. Lines are Gaussians, 1 eV wide at half height, and there are no vibrations or excitations of a second electron. Everything is for 528 to 548 eV. The edge is where the cross-section first reaches 0.25 Mb, the mean energy is weighted by it, and a peak is a maximum that stands out by 3% of the highest. An initial-state shift is the depth of r²SCAN's 1s level with no hole, less the mean in the perfect cell. For that, the levels of the half of the atoms that lie furthest from the defect are aligned with the perfect cell's. The O is the hydroxyl's, or at a vacancy the one within 4 Å whose level the vacancy changes most, up or down. It's compared with the O at the same site of the perfect film. A film's spectrum would be the mean over all its O. In, Ga and Zn count as bonded to O within 2.65, 2.35 and 2.5 Å, and to H within 2.45, 2.2 and 2.25, and H to O within 1.3.", "film's_making": "The film is modelled by 8 cubic, periodic and stoichiometric cells of 171 atoms, with no surface and no hydrogen of their own. A learned potential cooled each from a melt, at 10 K/ps from 1,900 to 700 K, at no pressure. r²SCAN relaxed the cells to zero pressure, though a cube keeps a shear stress of about 1 GPa, and aged them: it put a vacancy (neutral, and +2) or a proton at each O, or a hydride beside each metal atom, relaxed, undid that and relaxed again, and kept any form that was over 0.04 eV lower with no O–O or metal–metal bond. A wider search can still find lower ones. A sputtered or ALD film isn't made so, and its structure may differ.", "known_errors": "At three sites in r²SCAN with a whole hole, a 3×3×3 mesh in place of the four k-points changed the cross-section by 1% on average, and moved the edge and peaks by at most 0.1 eV, though a faint peak can come or go. No larger cell was tried, and no second code has repeated a spectrum.", "lab_check": "Six measured peaks of crystalline β-Ga₂O₃, In₂O₃ and Mg(OH)₂ were compared with our nearest ones. On the scale that we had fixed beforehand, from the highest peaks of ZnO and MgO, r²SCAN's with a whole hole were 1.0 eV off on average, or 30% of the peaks' spacing, which misses our bar of 15%. That matched different peaks of MgO, so after seeing the spectra we set the scale here on ZnO alone. On it the miss is 0.5 eV (15%) with a whole hole in either functional, which is no fresh test. Half a hole does as well on the oxides, but gives no separate first peak in the hydroxide. The heights weren't checked, and we found no measured spectrum of a film like these or of a defect.", "series": "O K edges: oxygen vacancies in amorphous In–Ga–Zn oxide (In:Ga:Zn = 1:2:1)", "cell": {"name": "cell 3, site 106", "atoms_with_no_defect": "In18 Ga36 Zn18 O99", "side_Å": 12.83, "film's_density_g/cm³": 5.66}, "charge": "0", "metals_about_the_vacant_site_in_the_perfect_film": "InGa2Zn", "atoms_within_4_Å_of_the_defect_or_described_below,_by_their_numbers_in_this_cell,_xyz_in_Å": "the vacant site: 0.00 0.00 0.00; Ga 22: 1.63 -0.24 -0.03; In 2: -0.71 -0.29 -1.49; O 122: -1.99 1.34 -0.53; Ga 25: -0.77 2.29 0.59; Zn 68: -0.99 -2.03 1.23; O 133: -0.32 1.51 2.17; O 110: 0.83 -1.77 1.93; O 125: 2.26 0.84 1.38; O 155: -1.85 -2.06 -0.68; O 103: -2.17 -0.75 2.12; O 106: 2.69 0.18 -1.68; O 138: 0.29 3.15 -0.61; O 72: 0.27 -1.84 -2.68; O 120: 0.21 0.95 -3.12; O 73: 2.88 -1.68 0.17; In 15: -3.65 0.57 0.70; Ga 48: -1.71 0.83 3.26; O 107: 0.71 -3.87 0.01; In 9: 1.51 2.05 3.00; O 115: -2.14 -0.44 -3.30; In 12: 1.65 -0.51 -3.56", "O": "atom 133", "is": "the most changed O within 4 Å", "neighbours_(and_how_many_O_each_metal_has)": "Ga at 1.82 Å (4 O), Ga at 1.89 Å (5 O), In at 2.09 Å (5 O)", "from_the_defect_Å": 2.66, "in_the_perfect_film": "Ga at 1.84 Å (5 O), Ga at 1.87 Å (5 O), In at 2.08 Å (5 O)", "moved_from_there_Å": 0.14, "initial-state_shift_in_r²SCAN_eV": 0.08, "of_which_the_change_from_the_perfect_film_eV": 0.27, "absorption_in_the_perfect_film": {"cross-section_in_Mb_at_every_0.5_eV_from_528_eV": {"r²SCAN, whole hole": "0.00 0.00 0.00 0.00 0.00 0.00 0.01 0.05 0.13 0.28 0.46 0.76 1.07 1.02 0.84 0.73 0.64 0.63 0.61 0.64 0.73 0.75 0.70 0.69 0.80 0.85 0.70 0.60 0.57 0.59 0.60 0.55 0.45 0.39 0.35 0.31 0.26 0.26 0.26 0.26 0.27", "r²SCAN, half a hole": "0.00 0.00 0.00 0.00 0.00 0.01 0.03 0.07 0.15 0.27 0.42 0.62 0.84 0.97 0.95 0.77 0.69 0.69 0.70 0.76 0.82 0.80 0.76 0.84 1.02 1.00 0.87 0.77 0.75 0.79 0.78 0.69 0.58 0.50 0.43 0.36 0.34 0.33 0.32 0.32 0.31", "LAK, whole hole": "0.00 0.00 0.00 0.00 0.00 0.00 0.02 0.06 0.15 0.29 0.46 0.76 1.03 0.96 0.82 0.73 0.63 0.60 0.59 0.63 0.72 0.72 0.67 0.65 0.75 0.81 0.69 0.59 0.55 0.56 0.58 0.53 0.45 0.39 0.36 0.31 0.26 0.26 0.26 0.25 0.26"}, "peaks_in_eV_(and_Mb)": {"r²SCAN, whole hole": "534.1 (1.09), 538.3 (0.76), 540.3 (0.86), 542.9 (0.60)", "r²SCAN, half a hole": "534.7 (0.98), 538.1 (0.82), 540.2 (1.04), 542.7 (0.80)", "LAK, whole hole": "534.1 (1.04), 538.2 (0.73), 540.4 (0.82)"}, "edge_eV": {"r²SCAN, whole hole": 532.41, "r²SCAN, half a hole": 532.42, "LAK, whole hole": 532.37}, "mean_energy_eV": {"r²SCAN, whole hole": 538.95, "r²SCAN, half a hole": 539.37, "LAK, whole hole": 538.95}}, "absorption_with_the_defect": {"cross-section_in_Mb_at_every_0.5_eV_from_528_eV": {"r²SCAN, whole hole": "0.00 0.00 0.00 0.00 0.00 0.00 0.01 0.05 0.15 0.32 0.49 0.73 0.99 1.00 0.88 0.76 0.70 0.71 0.71 0.72 0.71 0.70 0.73 0.77 0.80 0.78 0.68 0.60 0.53 0.50 0.48 0.45 0.39 0.34 0.33 0.32 0.29 0.28 0.27 0.26 0.26", "r²SCAN, half a hole": "0.00 0.00 0.00 0.00 0.00 0.01 0.03 0.08 0.17 0.29 0.41 0.62 0.88 1.00 0.92 0.77 0.73 0.77 0.81 0.82 0.83 0.81 0.81 0.92 1.03 0.97 0.87 0.78 0.72 0.67 0.63 0.58 0.50 0.44 0.41 0.37 0.35 0.33 0.31 0.30 0.29", "LAK, whole hole": "0.00 0.00 0.00 0.00 0.00 0.00 0.01 0.06 0.17 0.33 0.49 0.73 0.95 0.94 0.86 0.75 0.68 0.68 0.67 0.70 0.70 0.67 0.70 0.73 0.75 0.74 0.66 0.59 0.52 0.49 0.47 0.44 0.39 0.35 0.33 0.32 0.29 0.27 0.26 0.26 0.26"}, "peaks_in_eV_(and_Mb)": {"r²SCAN, whole hole": "534.2 (1.03), 540.1 (0.80)", "r²SCAN, half a hole": "534.5 (1.00), 538.0 (0.83), 540.0 (1.04)", "LAK, whole hole": "534.2 (0.97), 537.7 (0.71), 540.2 (0.76)"}, "edge_eV": {"r²SCAN, whole hole": 532.3, "r²SCAN, half a hole": 532.33, "LAK, whole hole": 532.26}, "mean_energy_eV": {"r²SCAN, whole hole": 538.82, "r²SCAN, half a hole": 539.2, "LAK, whole hole": 538.82}}, "change_from_the_perfect_film_eV": {"edge": {"r²SCAN, whole hole": -0.11, "r²SCAN, half a hole": -0.1, "LAK, whole hole": -0.11}, "mean energy": {"r²SCAN, whole hole": -0.14, "r²SCAN, half a hole": -0.17, "LAK, whole hole": -0.13}}, "run_times": ["r²SCAN ground state, with core levels and field gradients, in VASP, 2 runs (170 to 171 atoms): 579 to 829 s each on 16 vCPUs (Intel Xeon).", "r²SCAN single point with a core hole, and its absorption at that density, in VASP, 2 runs (170 to 171 atoms): 1,742 to 2,154 s each on 16 vCPUs (AMD EPYC, Intel Xeon).", "r²SCAN single point with half a core hole, and its absorption at that density, in VASP, 2 runs (170 to 171 atoms): 2,074 to 3,101 s each on 16 vCPUs (Intel Xeon).", "LAK single point with a core hole, and its absorption at that density, in VASP, 2 runs (170 to 171 atoms): 2,177 to 2,919 s each on 16 vCPUs (AMD EPYC).", "LAK ground state, with core levels and field gradients, in VASP, 2 runs (170 to 171 atoms): 759 to 876 s each on 16 vCPUs (AMD EPYC, Intel Xeon)."]}